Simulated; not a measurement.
{"formula": "Ba6Au5Ge", "space_group": "Cmmm", "property": "electric field gradients and quadrupole couplings", "method": {"name": "r²SCAN", "program": "dft", "known_error": "These runs use's own PAW data, which differ from the ground state's."}, "notes": ["The gradients are for atoms at rest. Vzz is the tensor's principal value of largest size. A coupling is the size of eQVzz/h, for the isotope's tabulated quadrupole moment Q (Stone, IAEA, INDC(NDS)-0833, 2021). A site's number counts its element's sites in the structure's order.", "Spin–orbit coupling is left out, which can move the gradients at and beside Au. In our tests it moved some heavy elements' by next to nothing, and Bi's in Bi₂Se₃ by over half."], "caution": "Some of these results are doubtful; see the notes after them.", "values": {"sites": {"Ba1": {"Vzz_1e21_V_per_m2": 4.34, "asymmetry": 0.74, "isotope": "137Ba", "quadrupole_coupling_size_MHz": 24.8, "highest_NQR_line_MHz": 13.5}, "Ba2": {"Vzz_1e21_V_per_m2": -3.36, "asymmetry": 0.58, "isotope": "137Ba", "quadrupole_coupling_size_MHz": 19.2, "highest_NQR_line_MHz": 10.1}, "Au1": {"Vzz_1e21_V_per_m2": -2.17, "asymmetry": 0.59, "Vzz_axis": "along b", "isotope": "197Au", "quadrupole_coupling_size_MHz": 28.6, "highest_NQR_line_MHz": 15.1}, "Au2": {"Vzz_1e21_V_per_m2": 2.25, "asymmetry": 0.35, "Vzz_axis": "along b", "isotope": "197Au", "quadrupole_coupling_size_MHz": 29.8, "highest_NQR_line_MHz": 15.2}, "Au3": {"Vzz_1e21_V_per_m2": -1.37, "asymmetry": 0.21, "Vzz_axis": "along c", "isotope": "197Au", "quadrupole_coupling_size_MHz": 18.2, "highest_NQR_line_MHz": 9.14}, "Ge": {"Vzz_1e21_V_per_m2": -3.23, "asymmetry": 0.43, "isotope": "73Ge", "quadrupole_coupling_size_MHz": 15.3, "highest_NQR_line_MHz": 2.51}}}, "structure": {"cell": {"a": 5.639, "b": 16.917, "c": 8.067}, "sites": [["Ba", "4k", 0, 0, 0.2521], ["Ba", "8n", 0, 0.3352, 0.2528], ["Au", "2b", 0.5, 0, 0], ["Au", "4i", 0, 0.1666, 0], ["Au", "4j", 0, 0.1688, 0.5], ["Ge", "2c", 0.5, 0, 0.5]], "relaxed_in": "r²SCAN", "starting_structure": "a guess, made by putting other elements into another crystal's structure, and relaxing or resizing it with learned potentials"}, "ground_state": {"method": "r²SCAN", "program": "dft", "energy_above_hull_meV_per_atom": 42, "magnetic_order": "none"}, "notes_on_the_results": {"notes": ["At Au1, a coarser mesh of k-points changes the gradient by 6%.", "At Au2, a coarser mesh of k-points changes the gradient by 8%.", "At Au3, a coarser mesh of k-points changes the gradient by 5%.", "By Löwdin's projections in the DFT code, Au1's d orbitals hold 9.74 electrons, and dxy + dx²−y² − (dxz + dyz)/2 − dz² is +0.01, with z along the axis of Vzz; Au2's d orbitals hold 9.74 electrons, and dxy + dx²−y² − (dxz + dyz)/2 − dz² is 0.00, with z along the axis of Vzz; Au3's d orbitals hold 9.74 electrons, and dxy + dx²−y² − (dxz + dyz)/2 − dz² is +0.01, with z along the axis of Vzz. These counts move charge from anions to cations, so they compare only between sites with like neighbours, and to about 0.03 electron. A positive imbalance makes Vzz more positive, but uneven p orbitals, which aren't counted, often outweigh it.", "The gradient at Au1, Au2 and Au3 is less sure than the known error says. Those of linear gold(I) were 11 to 38% too small, and those of square-planar gold(III) up to 1.9 mm/s off, most of all where the measured one is near zero.", "At Ba1, Ba2 and Ge, a coarser mesh of k-points may change the gradient by up to a quarter, or by 0.04 × 10²¹ V/m² where it is small."]}, "run_times": {"this_property": ["r²SCAN single point with electric field gradients (12 atoms, 480 k-points): 2.1 min on 4 vCPUs (Intel Xeon).", "r²SCAN single point with electric field gradients on a coarser k-mesh as a check (12 atoms, 216 k-points): 28 s on 4 vCPUs (Intel Xeon).", "r²SCAN single point (12 atoms, 216 k-points): 78 s on 4 vCPUs (Intel Xeon).", "Together these used 15 vCPU-minutes."]}}